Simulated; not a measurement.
{"formula": "BaPd(PO4)2", "space_group": "C2/m", "property": "phonon spectrum", "method": {"name": "harmonic phonons by finite displacements in r²SCAN", "program": "The DFT code for the forces and phonopy 4.13 for the dynamical matrices, with our own scripts for the force constants, their interpolation and the sums", "known_error": "In our tests of r²SCAN on insulators without moments, the highest optical frequency at Γ, without any longitudinal shift, was typically 1.3% from the measured one (91 crystals) and the entropy at 298 K 1.2% (62), with nine in ten within about 6 and 4%, but one soft polar mode was 30% too low. Those tests had phonopy's usual interpolation, and not this one, which hasn't been tested against measurement. It's least sure for the softest sound waves, which it can make too stiff or too soft, and so for the displacements, above all in layers, chains or molecules."}, "notes": ["The force constants are from frozen waves at 6 distinct wavevectors, on a superlattice that is at least 9 Å across. One further wave was calculated apart, and the interpolation doesn't use it.", "The LO–TO splitting is from Born charges and ε∞ found by perturbation theory with r²SCAN.", "On a superlattice under 10 Å across the displacements may be off by 5% or more, since it has few of the long waves on which they rest.", "The sums over the modes are given whether or not the crystal survives to each temperature, and leave out anharmonicity and thermal expansion.", "An instability between the calculated wavevectors could be missed, as could a weak one to a uniform strain.", "The Debye temperature is that of a Debye spectrum with the same mean frequency, and can lie far from the usual one, which rests on the sound waves.", "Wavevectors q are in the reciprocal axes of the conventional cell.", "The remaining notes are on the crystal's structure and ground state.", "In our tests on compounds of Rh, Ir, Pd, Pt or Au with oxygen or a halogen, the gap in r²SCAN was typically 30 to 50% narrower than HSE06's, which may itself be too wide."], "values": {"has_imaginary_modes": false, "highest_frequency_cm-1": 1176, "optical_frequencies_at_gamma_cm-1": [69, 72, 101, 148, 157, 172, 204, 215, 219, 220, 312, 317, 329, 359, 392, 411, 465, 467, 482, 525, 525, 539, 568, 639, 669, 878, 924, 948, 954, 993, 1040, 1089, 1171], "frequencies_at_zone_boundary_cm-1": {"q = (0, 0, 1/2)": [22, 50, 53, 58, 103, 106, 119, 160, 171, 210, 222, 222, 229, 308, 321, 334, 351, 397, 409, 466, 476, 481, 523, 524, 539, 570, 638, 681, 878, 931, 948, 953, 992, 1040, 1147, 1170], "q = (1, 0, 1/2)": [24, 90, 112, 113, 133, 137, 138, 163, 174, 203, 227, 236, 239, 259, 296, 326, 345, 357, 406, 439, 453, 487, 531, 539, 564, 575, 635, 700, 881, 935, 953, 958, 996, 1075, 1100, 1152], "q = (1/2, 1/2, 0)": [46, 65, 89, 118, 137, 145, 161, 185, 208, 214, 234, 256, 264, 274, 287, 310, 335, 367, 393, 429, 469, 493, 518, 550, 555, 587, 631, 670, 892, 924, 943, 996, 1002, 1059, 1106, 1150], "q = (1/2, 1/2, 1/2)": [60, 83, 85, 105, 128, 159, 163, 186, 204, 205, 236, 256, 266, 274, 288, 312, 339, 367, 391, 430, 468, 492, 518, 537, 555, 598, 631, 670, 895, 922, 944, 997, 997, 1048, 1105, 1155], "q = (1, 0, 0)": [60, 73, 103, 117, 117, 140, 161, 164, 183, 186, 226, 230, 240, 259, 297, 341, 345, 346, 412, 440, 446, 486, 532, 540, 562, 574, 645, 695, 881, 935, 954, 958, 996, 1069, 1105, 1155]}, "dispersion_cm-1": {"(ζ, 0, 0)": {"ζ = 0": [0, 0, 0, 72, 78, 101, 148, 157, 172, 215, 219, 220, 224, 312, 317, 339, 359, 395, 411, 465, 468, 482, 525, 525, 551, 568, 639, 676, 877, 945, 948, 954, 1040, 1065, 1130, 1171], "ζ = 1/2*": [52, 53, 81, 90, 112, 118, 142, 163, 166, 199, 225, 229, 235, 291, 302, 330, 352, 374, 424, 452, 453, 486, 523, 527, 554, 574, 659, 675, 885, 934, 949, 952, 1019, 1066, 1126, 1159], "ζ = 1": [60, 73, 103, 117, 117, 140, 161, 164, 183, 186, 226, 230, 240, 259, 297, 341, 345, 346, 412, 440, 446, 486, 532, 540, 562, 574, 645, 695, 881, 935, 954, 958, 996, 1069, 1105, 1155]}, "(0, ζ, 0)": {"ζ = 0": [0, 0, 0, 69, 87, 101, 148, 158, 172, 204, 216, 219, 220, 312, 329, 354, 359, 392, 411, 467, 480, 482, 525, 525, 539, 573, 639, 669, 924, 948, 954, 993, 1034, 1040, 1089, 1171], "ζ = 1/2*": [45, 79, 82, 122, 127, 151, 173, 191, 200, 201, 252, 255, 265, 270, 291, 293, 355, 356, 397, 420, 467, 489, 540, 541, 552, 585, 652, 652, 899, 921, 947, 1001, 1020, 1043, 1106, 1138], "ζ = 1": [60, 73, 103, 117, 117, 140, 161, 164, 183, 186, 226, 230, 240, 259, 297, 341, 345, 346, 412, 440, 446, 486, 532, 540, 562, 574, 645, 695, 881, 935, 954, 958, 996, 1069, 1105, 1155]}, "(0, 0, ζ)": {"ζ = 0": [0, 0, 0, 69, 72, 101, 157, 172, 185, 204, 215, 219, 220, 312, 317, 334, 359, 392, 411, 465, 474, 482, 525, 525, 539, 568, 639, 680, 877, 930, 948, 954, 993, 1040, 1146, 1171], "ζ = 1/4*": [26, 29, 58, 60, 65, 105, 152, 159, 178, 212, 214, 221, 226, 310, 319, 334, 354, 395, 410, 466, 475, 482, 524, 524, 539, 569, 638, 680, 878, 930, 948, 953, 993, 1040, 1146, 1170], "ζ = 1/2": [22, 50, 53, 58, 103, 106, 119, 160, 171, 210, 222, 222, 229, 308, 321, 334, 351, 397, 409, 466, 476, 481, 523, 524, 539, 570, 638, 681, 878, 931, 948, 953, 992, 1040, 1147, 1170]}}, "density_of_states": {"bin_width_cm-1": 100, "percent_of_modes": [9, 16, 15, 11, 10, 11, 6, 0, 1, 10, 5, 6]}, "mean_frequency_cm-1": 472, "mean_frequency_by_element_cm-1": {"Ba": 89, "Pd": 271, "P": 619, "O": 509}, "debye_temperature_of_the_mean_frequency_K": 906, "widest_gap_cm-1": 177, "branch_groups": [{"branches": 22, "range_cm-1": [0, 497], "kinetic_energy_percent": {"O": 63, "Ba": 14, "Pd": 12, "P": 11}}, {"branches": 4, "range_cm-1": [518, 598], "kinetic_energy_percent": {"O": 74, "P": 21}}, {"branches": 2, "range_cm-1": [631, 700], "kinetic_energy_percent": {"O": 73, "P": 22}}, {"branches": 8, "range_cm-1": [877, 1176], "kinetic_energy_percent": {"O": 72, "P": 28}}], "zero_point_energy_meV_per_atom": 87.8, "vibrational_free_energy_meV_per_atom": {"50 K": 88, "100 K": 86, "200 K": 77, "298 K": 62, "600 K": -16, "1000 K": -171}, "vibrational_entropy_J_per_K_mol_atoms": {"50 K": 1.6, "100 K": 4.9, "200 K": 11.7, "298 K": 17.6, "600 K": 31.2, "1000 K": 42.8}, "isochoric_heat_capacity_J_per_K_mol_atoms": {"50 K": 3.0, "100 K": 7.0, "200 K": 12.9, "298 K": 16.6, "600 K": 21.7, "1000 K": 23.6}, "isochoric_specific_heat_at_298_K_J_per_g_K": 0.458, "mean_on_site_force_constant_N_per_m": {"Ba": 81, "Pd": 625, "P": 929, "O": 338}, "rms_displacement_along_one_axis_at_298_K_Å": {"Ba": 0.106, "Pd": 0.062, "P": 0.068, "O": 0.098}, "rms_displacement_along_one_axis_at_0_K_Å": {"Ba": 0.041, "Pd": 0.03, "P": 0.039, "O": 0.058}, "rms_displacement_by_axis_at_298_K_Å": {"Ba": {"a": 0.111, "b": 0.118, "c": 0.083}, "Pd": {"a": 0.063, "b": 0.056, "c": 0.068}, "P": {"a": 0.069, "b": 0.065, "c": 0.07}, "O": {"a": 0.101, "b": 0.102, "c": 0.092}}}, "structure": {"cell": {"a": 7.972, "b": 5.216, "c": 7.779, "beta": 95.59}, "sites": [["Ba", "2a", 0, 0, 0], ["Pd", "2c", 0, 0, 0.5], ["P", "4i", 0.3747, 0, 0.6963], ["O", "4i", 0.2471, 0, 0.5371], ["O", "4i", 0.3152, 0, 0.8753], ["O", "8j", 0.0098, 0.2577, 0.3118]], "relaxed_in": "r²SCAN", "starting_structure": "a calculated one from the Open Quantum Materials Database"}, "ground_state": {"method": "r²SCAN", "program": "dft", "energy_above_hull_meV_per_atom": 2, "magnetic_order": "none"}, "notes_on_the_results": {"notes": ["For the interpolation, each force constant, apart from the dipoles' part, which is summed by Ewald's method, is shared among its pair's periodic images, with weights that fall as the seventh power of their distance, and the shares are then adjusted to meet Born and Huang's conditions of rotational invariance and zero stress. That leaves the modes at the superlattice's own wavevectors as they were calculated.", "Calculated apart, the lowest mode is 26 cm⁻¹ at q = (2/5, 0, −2/5), where the interpolation gives 30.", "The optical frequencies at Γ are without the shift of the longitudinal modes, which takes none above the highest.", "The zone's boundary is listed only where a wave doubles the cell. The softest mode there has 65% of its kinetic energy on Ba and 35% on O, and moves the atoms mostly along b.", "The dispersion's lines are in the reciprocal axes of the conventional cell, and run from Γ up to the wave that doubles the primitive cell. A point with * is interpolated, which is least sure for the lowest branches, and can make a real mode imaginary, or an imaginary one real. At ζ = 0 the longitudinal modes have their shift for that direction. On a superlattice under 10 Å across, a low mode with * can be off by half or more, as one was in our test of HfVGe."]}, "run_times": {"this_property": ["r²SCAN single point, 27 runs (12 atoms, 144 k-points): 16 to 27 s each on 4 vCPUs (AMD EPYC), summing to 10 min.", "r²SCAN single point, 86 runs: from 12 s (24 atoms, 72 k-points) to 39 s (60 atoms, 36 k-points) on 16 vCPUs (AMD EPYC), summing to 24 min.", "r²SCAN DFPT permittivity and Born charges with their ground state (12 atoms, 96 k-points, further k-points of its own for the field's response): 15 s on 16 vCPUs (AMD EPYC).", "phonopy, phonon spectrum and thermal properties from given force constants (12 atoms): 4 s on 4 vCPUs (AMD EPYC).", "phonopy, phonon spectrum and thermal properties from given force constants (12 atoms): 29 s on 1 vCPU (Intel Xeon).", "phonopy, phonon density of states from given force constants (12 atoms): 11 s on 1 vCPU (Intel Xeon).", "phonopy, phonon dispersion from given force constants (12 atoms): 1 s on 1 vCPU (Intel Xeon).", "Together these used 7.1 vCPU-hours."]}}